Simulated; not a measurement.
{"formula": "Zn3In2Cl8", "space_group": "C2/m", "property": "one free layer's structure and bands, and the energy to peel it off the crystal", "method": {"name": "r²SCAN+rVV10, with HSE06 for the gap that is marked so", "program": "dft", "known_error": "In our tests its exfoliation energies lay within the wide scatter of measurements for three crystals and 35% under the one measurement for a fourth, the gaps of 11 monolayers were on average a fifth narrower than tunnelling spectra give on a substrate (which itself narrows them), and the ionisation energies of three dichalcogenides were within 0.15 eV of the usual values on a substrate, so that with the narrow gaps their affinities came out 0.4 to 0.6 eV too large, while wide-gap BN's ionisation energy was 1.5 eV too small. Those tests were all without HSE06."}, "notes": ["X lies along the layer's a, and Y along its b.", "Here k is in the reciprocal vectors of the layer's cell.", "The layer's values leave out spin–orbit coupling.", "The layer was relaxed with about 14 Å of vacuum between its images, keeping its symmetry, and wasn't tested for distortions or unstable vibrations. Its cell is converged to about 0.3% by its stress, with any steps made between relaxations in fixed cells.", "The space group and the ground state are the bulk crystal's, as are the sizes of the errors in the later notes, though their warnings about the method hold for the layer too.", "The remaining notes are on the crystal's structure and ground state.", "The gap of a halide in r²SCAN+rVV10 is typically 25 to 35% too narrow, by our tests."], "caution": "Some of these results are doubtful; see the notes after them.", "values": {"exfoliation_energy_meV_per_Å2": 14.2, "exfoliation_energy_meV_per_atom": 57, "exfoliation_energy_without_relaxing_the_layer_meV_per_Å2": 19.5, "layer_band_gap_eV": 4.35, "layer_gap_is_direct": null, "layer_least_direct_gap_eV": 4.4, "layer_least_direct_gap_at": "a point near k = (0.36, 0.04)", "layer_band_gap_hse06_eV": 4.87, "layer_ionisation_energy_eV": 6.27, "layer_electron_affinity_eV": 1.92, "layer_magnetic_order": "none", "layer_thickness_between_outermost_nuclei_Å": 6.51, "layer_strain_when_freed_percent": {"least": -1.1, "greatest": -0.2}, "layer_spacing_in_the_crystal_Å": 6.89, "shortest_contact_between_layers_Å": 3.38}, "structure": {"free_layer": {"layer_group_in_its_standard_setting": "p2/m11", "cell": {"a": 5.886, "b": 8.754, "gamma": 90.0}, "columns": ["element", "x", "y", "height_Å"], "atoms": [["Zn", 0.0, 0.5, 0.0], ["Zn", 0.5, 0.1731, 0.0], ["Zn", 0.5, 0.8269, 0.0], ["In", 0.6333, 0.5, -3.254], ["In", 0.3667, 0.5, 3.254], ["Cl", 0.2238, 0.5, -1.926], ["Cl", 0.3252, 0.0, -1.401], ["Cl", 0.7703, 0.2948, -1.176], ["Cl", 0.7703, 0.7052, -1.176], ["Cl", 0.2297, 0.2948, 1.176], ["Cl", 0.2297, 0.7052, 1.176], ["Cl", 0.6748, 0.0, 1.401], ["Cl", 0.7762, 0.5, 1.926]], "relaxed_in": "r²SCAN+rVV10"}, "bulk_crystal": {"cell": {"a": 14.971, "b": 8.85, "c": 5.897, "beta": 112.94}, "sites": [["Zn", "2a", 0, 0, 0], ["Zn", "4h", 0, 0.3209, 0.5], ["In", "4i", 0.2526, 0, 0.6255], ["Cl", "4i", 0.1337, 0, 0.9058], ["Cl", "4i", 0.4, 0, 0.2284], ["Cl", "8j", 0.0873, 0.2084, 0.3171]], "relaxed_in": "r²SCAN+rVV10", "starting_structure": "a calculated one from the Alexandria database"}}, "ground_state": {"method": "r²SCAN+rVV10", "program": "dft", "energy_above_hull_meV_per_atom": 57, "magnetic_order": "none"}, "notes_on_the_results": {"notes": ["The layer's gap comes out indirect, with its valence top at a point near k = (0.31, 0.46) and its conduction bottom at X, but by under 0.1 eV, too little for the method to settle.", "In HSE06, by the DFT code, at the same positions and without spin–orbit coupling, the layer's gap is 4.87 eV, direct or nearly so. The crystal's gap in HSE06 is 4.25 eV.", "The shortest contact between the crystal's layers is In–Cl, which may be partly a chemical bond, unlike those in the van der Waals crystals of our tests."]}, "run_times": {"this_property": ["r²SCAN+rVV10 single point, 7 runs (13 atoms): from 16 s (48 k-points) to 35 s (12 k-points, cell with vacuum) on 4 vCPUs (Intel Xeon), summing to 3.0 min.", "r²SCAN+rVV10 single point (13 atoms, 48 k-points): 7 s on 16 vCPUs (Intel Xeon).", "r²SCAN+rVV10 relaxation in a fixed cell, 4 runs (13 atoms, 12 k-points, cell with vacuum): from 9 s to 18 s (both of those: 4 steps) on 16 vCPUs, summing to 57 s.", "r²SCAN+rVV10 single point with band energies, 2 runs (13 atoms, 12 k-points, cell with vacuum): 26 s (bands at 30 k-points) and 37 s (bands at 35 k-points) on 16 vCPUs (Intel Xeon).", "HSE06 single point with band energies (13 atoms, 6 k-points, bands at 3 k-points, cell with vacuum): 37 s on 32 vCPUs (Intel Xeon).", "HSE06 single point with band energies (13 atoms, 16 k-points, bands at 3 k-points): 14 s on 16 vCPUs (Intel Xeon).", "Together these used 69 vCPU-minutes."]}}